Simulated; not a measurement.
{"conductor": "TaN (WC type)", "space_group": "P-6m2 (187)", "shape": "a free-standing (0001) film with both faces ending in Ta", "atoms_in_the_bare_cut's_repeat": "Ta5N4", "nominal_thickness_nm_at_r²SCAN's_lattice": 1.3, "series": ["The (0001) films of TaN (WC type) with both faces ending in Ta", "Conductors' bare films of about 1.15 nm in thickness"], "about": "The ballistic conductance counts the channels that are open along the current, with the atoms at rest. It's the most that this perfect periodic structure could pass, with ideal contacts, and isn't a resistivity: a real line conducts far less once it's longer than a mean free path, and roughness can scatter its surface's states most.", "method": "Plane-wave PAW DFT in VASP, in r²SCAN, PBEsol, RPBE and PBEsol+SOC, at 450 eV, with the datasets N and Ta_pv, about 15 Å of vacuum and no dipole correction. The structure is r²SCAN's, and in PBEsol and RPBE it's scaled evenly to that method's own bulk volume, without being relaxed again. PBEsol+SOC adds spin–orbit coupling to PBEsol's converged potential, without further self-consistency. The self-consistent run, which gives the work function, has a Gaussian smearing of 0.06 eV, and k-points that span 60 Å or more. In its fixed potential we took the bands and their slopes at 154 k-points in r²SCAN. Our own script then continued each level linearly across its cell of that mesh, found the chemical potential at 300 K, and averaged the number of open channels over the electrons' energies. The bulk's values are calculated likewise, along the same direction. The nominal thickness is that of a layer that holds the conductor's atoms at the bulk's mean volume for an atom. The excess energy is at 0 K, over as much of the bulk crystal as its atoms make, with the rest as Ta metal. That is a lower bound, as the conductor may form a richer compound before it can stand beside that element. 1 fΩ m² is 10⁻¹⁵ Ω m², and one quantum is 77.5 µS.", "structure_found_by": "It's a flat cut through the crystal. It keeps r²SCAN's bulk lattice along its plane, in the shortest repeat. PBEsol relaxed all its atoms, both as cut and from a shaken start with no symmetry. The shaken one ended no lower, to within 5 meV, so r²SCAN then relaxed the other. Longer repeats and other packings weren't searched, so it needn't be the lowest form, and a real film might reconstruct or break up. r²SCAN's relaxation has 0.1 eV of smearing, and k-points that span 40 Å or more. With those it also tried a start with parallel moments and one with mixed signs. The cell is 0.016 eV lower with moments, so it was relaxed again with them. r²SCAN's final run at that structure had a largest moment of 0.08 μB and a conductance along [11-20] of 0.508 per fΩ m². It started from the relaxation's moments on the atoms, which needn't restart the relaxation's state. Another start ended 4 meV lower, with a largest moment of 0.21 μB and a conductance along [11-20] of 0.383 per fΩ m². We then relaxed it once more, from that other start, with the final run's settings, and with each stage taking the last one's density. It then lay 4 meV below the first of those two states. The results are all at this last structure, where the other methods start from its moments, and take a start from larger ones only if it ends over 3 meV lower. Another magnetic order may be lower still.", "tests": "Our sums gave free electrons' exact conductance within 1% in one, two and three dimensions, but they can miscount at a node or a small gap, usually upwards, unless the mesh there is very fine. Several metals' bulk conductances are within about 1% of those that a second code, our DFT code, gave by another method, and CoSi's and CuAl2's within 3%. A finer mesh moved most tested bulks' by at most about 1%. In seven films, of Cu, Ru, Mo, NiAl, MoP, CoSi and NbAs, a cutoff of 600 eV, 5 Å more vacuum, denser k-points or a finer mesh for the bands moved r²SCAN's conductance by at most 1.1%, its excess energy by 0.4% and its work function by 0.03 eV (0.7%). ", "lab_check": "The conductance hasn't been checked against measurements. The work functions missed our check, on 24 clean faces of ten elements, in films of 1.5 nm or more, against Derry, Kern and Worth's recommended values (as arXiv:1902.07811 quotes them). On average r²SCAN's were 0.28 eV (5.9%) off, PBEsol's 0.20 eV (4.2%) and RPBE's 0.41 eV (8.7%), mostly too low, where our mark was 5%. Their changes between faces were 38 to 43% off, against a mark of 35%, though about 89% had the right sign.", "doubts": ["Some of these results are doubtful; see the notes after them."], "results": {"r²SCAN": {"ballistic_conductance_along": {"[11-20]": {"in_quanta_of_2e2_over_h_per_nm_of_width": 6.42, "per_area_of_the_cross_section_per_fOhm_m2": 0.383, "the_bulk's_per_fOhm_m2": 0.0358, "over_the_bulk's": 10.7, "quanta_with_the_chemical_potential_shifted_by_eV": {"-0.2": 9.27, "-0.1": 7.61, "+0.1": 5.67, "+0.2": 5.01}, "percent_in_the_up_spin": 19, "conductivity_over_the_bulk's_if_all_states_had_one_lifetime": 10.4}, "[1-100]": {"in_quanta_of_2e2_over_h_per_nm_of_width": 6.25, "per_area_of_the_cross_section_per_fOhm_m2": 0.373, "the_bulk's_per_fOhm_m2": 0.0358, "over_the_bulk's": 10.4, "quanta_with_the_chemical_potential_shifted_by_eV": {"-0.2": 9.23, "-0.1": 7.54, "+0.1": 5.55, "+0.2": 4.96}, "percent_in_the_up_spin": 19, "conductivity_over_the_bulk's_if_all_states_had_one_lifetime": 10.4}}, "density_of_states_at_the_chemical_potential_per_eV_and_atom_of_the_conductor": 0.279, "the_bulk's_density_of_states": 0.0277, "work_function_eV": 5.14, "excess_energy_eV_per_atom": 0.346, "excess_energy_per_nominal_surface_J_m2": 3.34, "moments_in_the_atoms'_spheres_muB": {"least": 0.0, "most": 0.21, "sum": 0.44}}, "PBEsol": {"lengths_scaled_by": 0.9952, "ballistic_conductance_along": {"[11-20]": {"in_quanta_of_2e2_over_h_per_nm_of_width": 8.59, "per_area_of_the_cross_section_per_fOhm_m2": 0.515, "the_bulk's_per_fOhm_m2": 0.0464, "over_the_bulk's": 11.1, "quanta_with_the_chemical_potential_shifted_by_eV": {"-0.2": 10.4, "-0.1": 9.95, "+0.1": 7.17, "+0.2": 5.89}, "conductivity_over_the_bulk's_if_all_states_had_one_lifetime": 10.3}, "[1-100]": {"in_quanta_of_2e2_over_h_per_nm_of_width": 8.55, "per_area_of_the_cross_section_per_fOhm_m2": 0.512, "the_bulk's_per_fOhm_m2": 0.0464, "over_the_bulk's": 11.0, "quanta_with_the_chemical_potential_shifted_by_eV": {"-0.2": 10.2, "-0.1": 9.78, "+0.1": 7.18, "+0.2": 5.9}, "conductivity_over_the_bulk's_if_all_states_had_one_lifetime": 10.3}}, "density_of_states_at_the_chemical_potential_per_eV_and_atom_of_the_conductor": 0.318, "the_bulk's_density_of_states": 0.0345, "work_function_eV": 5.16, "excess_energy_eV_per_atom": 0.35, "excess_energy_per_nominal_surface_J_m2": 3.41, "moments_in_the_atoms'_spheres_muB": "none"}, "RPBE": {"lengths_scaled_by": 1.0087, "ballistic_conductance_along": {"[11-20]": {"in_quanta_of_2e2_over_h_per_nm_of_width": 8.6, "per_area_of_the_cross_section_per_fOhm_m2": 0.508, "the_bulk's_per_fOhm_m2": 0.0413, "over_the_bulk's": 12.3, "quanta_with_the_chemical_potential_shifted_by_eV": {"-0.2": 11.0, "-0.1": 10.2, "+0.1": 7.05, "+0.2": 5.53}, "conductivity_over_the_bulk's_if_all_states_had_one_lifetime": 10.7}, "[1-100]": {"in_quanta_of_2e2_over_h_per_nm_of_width": 8.55, "per_area_of_the_cross_section_per_fOhm_m2": 0.506, "the_bulk's_per_fOhm_m2": 0.0413, "over_the_bulk's": 12.2, "quanta_with_the_chemical_potential_shifted_by_eV": {"-0.2": 11.0, "-0.1": 10.1, "+0.1": 7.06, "+0.2": 5.58}, "conductivity_over_the_bulk's_if_all_states_had_one_lifetime": 10.7}}, "density_of_states_at_the_chemical_potential_per_eV_and_atom_of_the_conductor": 0.371, "the_bulk's_density_of_states": 0.034, "work_function_eV": 4.95, "excess_energy_eV_per_atom": 0.312, "excess_energy_per_nominal_surface_J_m2": 2.96, "moments_in_the_atoms'_spheres_muB": "none"}, "PBEsol+SOC": {"lengths_scaled_by": 0.9952, "ballistic_conductance_along": {"[11-20]": {"in_quanta_of_2e2_over_h_per_nm_of_width": 8.18, "per_area_of_the_cross_section_per_fOhm_m2": 0.49, "the_bulk's_per_fOhm_m2": 0.019, "over_the_bulk's": 25.8, "quanta_with_the_chemical_potential_shifted_by_eV": {"-0.2": 9.89, "-0.1": 8.89, "+0.1": 6.95, "+0.2": 5.66}, "conductivity_over_the_bulk's_if_all_states_had_one_lifetime": 25.2}, "[1-100]": {"in_quanta_of_2e2_over_h_per_nm_of_width": 8.09, "per_area_of_the_cross_section_per_fOhm_m2": 0.485, "the_bulk's_per_fOhm_m2": 0.019, "over_the_bulk's": 25.6, "quanta_with_the_chemical_potential_shifted_by_eV": {"-0.2": 9.81, "-0.1": 8.8, "+0.1": 6.9, "+0.2": 5.64}, "conductivity_over_the_bulk's_if_all_states_had_one_lifetime": 25.2}}, "density_of_states_at_the_chemical_potential_per_eV_and_atom_of_the_conductor": 0.331, "the_bulk's_density_of_states": 0.0251}}, "agreement_on_the_conductance_per_area": {"[11-20]": {"range_across_methods_as_percent_of_their_mean": 28, "it_is": "above the bulk's in every method"}, "[1-100]": {"range_across_methods_as_percent_of_their_mean": 30, "it_is": "above the bulk's in every method"}}, "inside_the_film": {"about": "In r²SCAN. The shares of the conductance along [11-20] weigh each state by its projections on the atoms' spheres, which favour d orbitals.", "layers": 9, "spacings_of_the_top_layers_in_the_bulk_and_here_A": [[1.443, 1.47], [1.443, 1.417], [1.443, 1.45]], "percent_of_the_conductance_by_layer_from_the_top": [["Ta", 42.8], ["N", 1.4], ["Ta", 4.3], ["N", 0.3], ["Ta", 2.6], ["N", 0.3], ["Ta", 4.3], ["N", 1.4], ["Ta", 42.8]]}, "structure_in_r²SCAN": {"repeat_A": [[2.9372, 0.0, 0.0], [1.4686, 2.5437, 0.0]], "currents'_directions": {"[11-20]": [1.0, 0.0, 0.0], "[1-100]": [0.0, -1.0, 0.0]}, "atoms_A": [["Ta", 0.0, 0.0, 7.469], ["N", 2.937, 1.696, 8.938], ["Ta", 0.0, 0.0, 10.355], ["N", 2.937, 1.696, 11.805], ["Ta", 0.0, 0.0, 13.25], ["N", 2.937, 1.696, 14.695], ["Ta", 0.0, 0.0, 16.145], ["N", 2.937, 1.696, 17.562], ["Ta", 0.0, 0.0, 19.031]], "their_moments_muB": [0.21, 0.01, 0.0, 0.0, 0.0, 0.0, 0.0, 0.01, 0.21]}, "notes_on_the_results": {"doubts": ["It has moments in r²SCAN, unlike the bulk in these runs. r²SCAN tends to overestimate a metal's moments, so they may be too large or spurious.", "The methods differ by over half on the largest moment, which is part of their spread.", "In r²SCAN two starts ended in different states of the spins, and this is the lowest that we found."]}, "run_times": ["r²SCAN relaxation of a bulk crystal, in VASP, 4 runs (1 to 2 atoms): 11 to 44 s each on 16 vCPUs (AMD EPYC, Intel Xeon).", "r²SCAN bands of a bulk crystal, in VASP (2 atoms): 494 s on 16 vCPUs (AMD EPYC).", "PBEsol relaxation of a bulk crystal, in VASP, 4 runs (1 to 2 atoms): 5 to 15 s each on 16 vCPUs (AMD EPYC, Intel Xeon).", "PBEsol bands of a bulk crystal, in VASP (2 atoms): 133 s on 16 vCPUs (Intel Xeon).", "RPBE relaxation of a bulk crystal, in VASP, 4 runs (1 to 2 atoms): 8 to 30 s each on 16 vCPUs (AMD EPYC).", "RPBE bands of a bulk crystal, in VASP (2 atoms): 160 s on 16 vCPUs (AMD EPYC).", "PBEsol bands with spin–orbit coupling of a bulk crystal, in VASP (2 atoms): 772 s on 16 vCPUs (AMD EPYC).", "PBEsol relaxation of a film, in VASP, 2 runs (9 atoms): 91 to 309 s each on 16 vCPUs (AMD EPYC).", "r²SCAN relaxation of a film, in VASP, 2 runs (9 atoms): 211 to 521 s each on 16 vCPUs (AMD EPYC, Intel Xeon).", "r²SCAN single point of a film, in VASP, 3 runs (9 atoms): 148 to 435 s each on 16 vCPUs (AMD EPYC, Intel Xeon).", "r²SCAN bands of a film, in VASP, 2 runs (9 atoms): 783 to 982 s each on 16 vCPUs (AMD EPYC, Intel Xeon).", "r²SCAN single point of a bulk crystal, in VASP, 2 runs (1 to 2 atoms): 32 to 65 s each on 16 vCPUs (Intel Xeon).", "PBEsol bands of a film, in VASP, 2 runs (9 atoms): 888 to 1,470 s each on 16 vCPUs (AMD EPYC).", "PBEsol single point of a film, in VASP, 2 runs (9 atoms): 133 to 207 s each on 16 vCPUs (AMD EPYC, Intel Xeon).", "PBEsol single point of a bulk crystal, in VASP, 2 runs (1 to 2 atoms): 11 to 13 s each on 16 vCPUs (AMD EPYC).", "RPBE bands of a film, in VASP, 2 runs (9 atoms): 357 to 416 s each on 16 vCPUs (AMD EPYC).", "RPBE single point of a film, in VASP, 2 runs (9 atoms): 220 to 296 s each on 16 vCPUs (AMD EPYC).", "RPBE single point of a bulk crystal, in VASP, 2 runs (1 to 2 atoms): 8 to 24 s each on 16 vCPUs (AMD EPYC).", "PBEsol bands with spin–orbit coupling of a film, in VASP, 2 runs (9 atoms): 686 to 745 s each on 16 vCPUs (Intel Xeon).", "r²SCAN relaxation and then bands of a film, in VASP (9 atoms): 2,550 s on 16 vCPUs (AMD EPYC)."]}